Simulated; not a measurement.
{"formula": "Mg3Au2Ga4", "space_group": "C2/m", "property": "Mössbauer parameters", "of": {"nucleus": "197Au"}, "method": {"name": "r²SCAN", "program": "dft", "known_error": "Those of linear gold(I) were 11 to 38% too small, and those of square-planar gold(III) up to 1.9 mm/s off, most of all where the measured one is near zero."}, "notes": ["Spin–orbit coupling is left out, which can move the gradients at and beside Au. In our tests it moved some heavy elements' by next to nothing, and Bi's in Bi₂Se₃ by over half.", "The line was fitted to shifts from −1.47 to +2.45 mm/s, so one outside that range may be further off."], "structure": {"cell": {"a": 10.324, "b": 4.218, "c": 8.436, "beta": 115.58}, "sites": [["Mg", "2a", 0, 0, 0], ["Mg", "4i", 0.3111, 0, 0.3703], ["Au", "4i", 0.3975, 0, 0.7352], ["Ga", "4i", 0.0077, 0, 0.3543], ["Ga", "4i", 0.2522, 0, 0.9168]], "relaxed_in": "r²SCAN", "starting_structure": "a calculated one from the Alexandria database"}, "values": {"sites": {"Au": {"isomer_shift_mm_per_s": null, "quadrupole_splitting_mm_per_s": 3.05, "Vzz_1e21_V_per_m2": 28.5, "asymmetry": 0.21, "Vzz_axis": "at 82° to its shortest bond (to Ga)"}}}, "ground_state": {"method": "r²SCAN", "program": "dft", "energy_above_hull_meV_per_atom": 22, "magnetic_order": "none"}, "notes_on_the_results": {"notes": ["The parameters are for atoms at rest. Velocities are for the γ ray of 77.3 keV. The splitting has the sign of eQVzz, for the ground level's tabulated quadrupole moment Q of +547 mb (Stone, IAEA, INDC(NDS)-0833, 2021).", "At Au the isomer shift comes out as +5.02 mm/s.", "By Löwdin's projections in the DFT code, Au's d orbitals hold 9.68 electrons, and dxy + dx²−y² − (dxz + dyz)/2 − dz² is −0.08, with z along the axis of Vzz. These counts move charge from anions to cations, so they compare only between sites with like neighbours, and to about 0.03 electron. A positive imbalance makes Vzz more positive, but uneven p orbitals, which aren't counted, often outweigh it.", "The isomer shift is against a source in Pt, from the density at the nucleus by a straight line that is fitted to the measured shifts of 12 sites. It misses those by nearly a fifth of their range, so the shift isn't given as a value."]}, "run_times": {"this_property": ["r²SCAN single point with electric field gradients (9 atoms, 2,700 k-points): 78 s on 16 vCPUs (Intel Xeon).", "r²SCAN single point with electric field gradients on a coarser k-mesh as a check (9 atoms, 1,152 k-points): 36 s on 4 vCPUs (Intel Xeon).", "r²SCAN single point (9 atoms, 576 k-points): 18 s on 16 vCPUs (AMD EPYC).", "Together these used 28 vCPU-minutes."]}}